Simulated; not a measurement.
{"formula": "CaAu6Sn", "space_group": "P-1", "property": "Mössbauer parameters", "of": {"nucleus": "197Au"}, "method": {"name": "r²SCAN", "program": "dft", "known_error": "Those of linear gold(I) were 11 to 38% too small, and those of square-planar gold(III) up to 1.9 mm/s off, most of all where the measured one is near zero."}, "notes": ["Spin–orbit coupling is left out, which can move the gradients at and beside Au and Sn. In our tests it moved some heavy elements' by next to nothing, and Bi's in Bi₂Se₃ by over half.", "Where the asymmetry is near 1, the signs and Vzz's axis say little.", "The line was fitted to shifts from −1.47 to +2.45 mm/s, so one outside that range may be further off."], "structure": {"cell": {"a": 5.48, "b": 5.402, "c": 5.965, "alpha": 79.77, "beta": 70.06, "gamma": 88.36}, "sites": [["Ca", "1a", 0, 0, 0], ["Au", "2i", 0.0169, 0.4382, 0.2493], ["Au", "2i", 0.2719, 1.0147, 0.4418], ["Au", "2i", 0.4895, 0.7387, 0.0427], ["Sn", "1h", 0.5, 0.5, 0.5]], "relaxed_in": "r²SCAN", "starting_structure": "a calculated one from the Alexandria database"}, "values": {"sites": {"Au1": {"isomer_shift_mm_per_s": null, "quadrupole_splitting_mm_per_s": 1.51, "Vzz_1e21_V_per_m2": 13.6, "asymmetry": 0.52, "Vzz_axis": "towards a neighbouring Ca"}, "Au2": {"isomer_shift_mm_per_s": null, "quadrupole_splitting_mm_per_s": 1.23, "Vzz_1e21_V_per_m2": 10.4, "asymmetry": 0.87, "Vzz_axis": "at 79° to its shortest bond (to Au)"}, "Au3": {"isomer_shift_mm_per_s": null, "quadrupole_splitting_mm_per_s": 2.7, "Vzz_1e21_V_per_m2": 23.7, "asymmetry": 0.69, "Vzz_axis": "at 85° to its shortest bond (to Au)"}}}, "ground_state": {"method": "r²SCAN", "program": "dft", "energy_above_hull_meV_per_atom": 59, "magnetic_order": "none"}, "notes_on_the_results": {"notes": ["The parameters are for atoms at rest. Velocities are for the γ ray of 77.3 keV. The splitting has the sign of eQVzz, for the ground level's tabulated quadrupole moment Q of +547 mb (Stone, IAEA, INDC(NDS)-0833, 2021). A site's number counts its element's sites in the structure's order.", "At Au1 the isomer shift comes out as +2.45 mm/s.", "At Au2 the isomer shift comes out as +1.63 mm/s.", "At Au3 the isomer shift comes out as +2.82 mm/s.", "By Löwdin's projections in the DFT code, Au1's d orbitals hold 9.73 electrons, and dxy + dx²−y² − (dxz + dyz)/2 − dz² is −0.02, with z along the axis of Vzz; Au2's d orbitals hold 9.74 electrons, and dxy + dx²−y² − (dxz + dyz)/2 − dz² is 0.00, with z along the axis of Vzz; Au3's d orbitals hold 9.71 electrons, and dxy + dx²−y² − (dxz + dyz)/2 − dz² is −0.01, with z along the axis of Vzz. These counts move charge from anions to cations, so they compare only between sites with like neighbours, and to about 0.03 electron. A positive imbalance makes Vzz more positive, but uneven p orbitals, which aren't counted, often outweigh it.", "The isomer shift is against a source in Pt, from the density at the nucleus by a straight line that is fitted to the measured shifts of 12 sites. It misses those by nearly a fifth of their range, so the shift isn't given as a value."]}, "run_times": {"this_property": ["r²SCAN single point with electric field gradients (8 atoms, 2,640 k-points): 4.4 min on 16 vCPUs (Intel Xeon).", "r²SCAN single point with electric field gradients on a coarser k-mesh as a check (8 atoms, 1,200 k-points): 80 s on 16 vCPUs (Intel Xeon).", "r²SCAN single point (8 atoms, 567 k-points): 27 s on 16 vCPUs (AMD EPYC).", "Together these used 98 vCPU-minutes."]}}